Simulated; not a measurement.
{"formula": "Ge2P2S6", "space_group": "Pc", "property": "refractive index and optical absorption", "method": {"name": "r²SCAN+rVV10 by independent particles, moved to HSE06's gap, without excitons, local fields, phonons or spin–orbit coupling", "program": "dft", "known_error": "In our tests on 54 crystals with direct gaps over 1.2 eV, it missed the refractive index measured below the gap by 3% on average, while Abbe numbers were about a quarter too high, and absorption near the edge was often only half the measured."}, "notes": ["Local fields would lower the index and the absorption most for light polarised perpendicular to its layers. In our tests on four layered semiconductors, that index less the one within the layers was 0.2 to 0.6 too high, so a large birefringence may be half the real one, and a small one many times too small or of the wrong sign.", "The onsets share the error of HSE06's gap. In our tests on 150 semiconductors to which it gave 1 to 4 eV, HSE06 missed the measured gap by 0.3 eV on average, and was up to about 1 eV too narrow in ionic ones.", "Coordinates of k are in the reciprocal axes of the conventional cell.", "The remaining notes are on the crystal's structure and ground state.", "The gap in r²SCAN+rVV10 is typically 20 to 30% too narrow, by our tests."], "structure": {"cell": {"a": 6.398, "b": 7.442, "c": 11.456, "beta": 123.29}, "sites": [["Ge", "2a", 0, 0.0947, 0], ["Ge", "2a", 0.4294, 0.3554, 0.4645], ["P", "2a", 0.8321, 0.1365, 0.2346], ["P", "2a", 0.8292, 0.3556, 0.3659], ["S", "2a", 0.0524, 0.4567, 0.8591], ["S", "2a", 0.2018, 0.0715, 0.3388], ["S", "2a", 0.4757, 0.4519, 0.276], ["S", "2a", 0.649, 0.0689, 0.7574], ["S", "2a", 0.6759, 0.2262, 0.0384], ["S", "2a", 0.9667, 0.2328, 0.5529]], "relaxed_in": "r²SCAN+rVV10", "starting_structure": "a guess, made by putting other elements into another crystal's structure, and relaxing or resizing it with learned potentials"}, "values": {"refractive_index_at_long_wavelengths": 2.6, "electronic_permittivity": 6.76, "refractive_index_at_589_nm": 2.78, "refractive_index_at_589_nm_by_polarisation": {"at 52° from c": 2.72, "along b": 2.75, "at 19° from a": 2.88}, "birefringence_at_long_wavelengths": 0.12, "birefringence_at_589_nm": 0.165, "abbe_number": 11, "onset_of_direct_absorption_at_1_per_μm_eV": 3.14, "onset_above_band_gap_eV": 0.25, "onset_of_direct_absorption_at_10_per_μm_eV": 3.38, "direct_absorption_at_589_nm_per_μm": 0, "efficiency_of_an_ideal_solar_cell_0.5_μm_thick_by_direct_absorption_percent": 3.7}, "ground_state": {"method": "r²SCAN+rVV10", "program": "dft", "energy_above_hull_meV_per_atom": 19, "magnetic_order": "none"}, "notes_on_the_results": {"notes": ["Every transition is moved up by 0.54 eV, which makes the least direct gap 2.95 eV, as in HSE06. The band gap in HSE06 is 2.89 eV, and without phonons nothing is absorbed between the two.", "The transition across r²SCAN+rVV10's least direct gap, at a point near k = (0.5, 0.08, 0), is weak: its Kane energy 2|p|²/m is 0.12 eV, as a mean over polarisations. The first transition at that point whose mean Kane energy is 1 eV or more lies 1.19 eV higher.", "Some polarisation reaches 1 per μm at 3.05 eV, and at 3.19 eV all of them do, a spread of 0.14 eV. The first polarisation lies at 9° from a and the last nearly perpendicular to the ab plane, 71° apart.", "Up to 10 eV, the mean ε₂, smoothed, has a peak of 11 at 5.4 eV.", "Sunlight (AM1.5G) offers 2.5 mA/cm² above the band gap of 2.89 eV, of which a film 500 nm thick on a mirror, with no reflection at its front, absorbs 1.5 by direct transitions. With only the radiative loss of a perfect absorber with that gap, a film's efficiency would be 3.7%."]}, "run_times": {"this_property": ["HSE06 single point with band energies (20 atoms, 24 k-points, bands at 7 k-points): 64 s on 16 vCPUs (AMD EPYC).", "r²SCAN+rVV10 single point with independent-particle optics (20 atoms, 36 k-points, 85 empty bands): 11 min on 4 vCPUs (AMD EPYC).", "r²SCAN+rVV10 single point with independent-particle optics (20 atoms, 36 k-points, 1 k-point for the optics, 34 empty bands): 24 s on 16 vCPUs (AMD EPYC).", "Together these used 67 vCPU-minutes."]}}